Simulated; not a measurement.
{"formula": "Ga3AlN4", "space_group": "Cm", "property": "band gap under pressure", "method": {"name": "r²SCAN, from cells of slightly less and more volume with the shape and atoms relaxed, at 0 K", "program": "dft", "known_error": "In our tests of r²SCAN on nine mostly stiff crystals without moments, the gap's dE/d ln V was on average 1.0 eV from the measured one and its dE/dP 7 meV per GPa, though a soft crystal's error per GPa can be many times that."}, "notes": ["The remaining notes are on the crystal's structure and ground state.", "The gap in r²SCAN is typically 20 to 30% too narrow, by our tests."], "values": {"gap_slope_with_pressure_meV_per_GPa": 36.3, "gap_slope_with_log_volume_eV": -7.3, "least_direct_gap_slope_with_log_volume_eV": -7.3, "hydrostatic_bulk_modulus_GPa": 201}, "structure": {"cell": {"a": 11.647, "b": 3.164, "c": 5.477, "beta": 118.05}, "sites": [["Ga", "2a", 0, 0, 0], ["Ga", "2a", 0.2487, 0, 0.5817], ["Ga", "2a", 0.498, 0, 0.4964], ["Al", "2a", 0.7482, 0, 0.0808], ["N", "2a", 0.1908, 0, 0.1837], ["N", "2a", 0.4379, 0, 0.7712], ["N", "2a", 0.6879, 0, 0.6937], ["N", "2a", 0.9332, 0, 0.2651]], "relaxed_in": "r²SCAN", "starting_structure": "an ordered model of a disordered alloy, made by putting other elements into a structure from the Materials Project or the Crystallography Open Database and relaxing it with the learned potential PET-OMat"}, "ground_state": {"method": "r²SCAN", "program": "dft", "energy_above_hull_meV_per_atom": 4, "band_gap_eV": 2.9, "magnetic_order": "none"}, "notes_on_the_results": {"notes": ["With 2% less and more volume (steps of 0.02 in ln V), and the shape and atoms relaxed, the pressure changes by +4.19 and −3.85 GPa, which is a bulk modulus of 201 GPa. Each 1% of volume changes a by 0.34%, b by 0.34% and c by 0.33%, and the angles too.", "The r²SCAN gap changes by +146 meV when squeezed and by −146 meV when stretched, so dE/d ln V is −7.30 eV and dE/dP is 36.3 meV per GPa.", "The gap stays direct, so the least direct gap has nearly the same slope."]}, "run_times": {"this_property": ["r²SCAN relaxation in a fixed cell, 7 runs (8 atoms, 432 k-points): from 7 s (3 steps) to 13 s (4 steps) on 16 vCPUs (AMD EPYC), summing to 71 s.", "r²SCAN single point with band energies, 3 runs (8 atoms): from 10 s (96 k-points, bands at 60 k-points) to 13 s (120 k-points, bands at 104 k-points) on 4 vCPUs (AMD EPYC), summing to 35 s.", "Together these used 21 vCPU-minutes."]}}